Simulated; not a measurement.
{"formula": "CsNiS", "space_group": "C2/m", "property": "orbital make-up of the electronic states", "method": {"name": "r²SCAN+rVV10, with Löwdin's projections of the states", "program": "our DFT code", "known_error": "In our tests on 61 crystals, our DFT code and VASP agreed within 0.05 eV on a centre and 1 point on a share nine times in ten, but another choice of orbitals often changes a share by 10 to 60% of itself, and typically moves a centre by 0.1 eV, or by 0.3 for an early metal's d and 0.7 for a metal's p."}, "notes": ["Our DFT code projects the states on free atoms' orbitals, made orthogonal by Löwdin's method, and our own script averages over energy, so counts and shares are approximate.", "A shell's centre is the mean energy of the middle 80% of its filled states, over all its element's atoms, and its marks are the means around their 10% and 90% points. Its count includes its share of the bonds, so a formally empty shell has one too.", "Energies are from the Fermi level, and states are counted down to −12 eV, or −17 for Cs 5p and S 3p. A shell may have gaps between its marks, so its centre is a mean and needn't be a level. Weight in a distant band can pull a mark far out, and the centre too.", "Densities of states are of both spins, and are converged to about 5%, except beside narrow peaks and in dips. Those at the Fermi level are averaged over about 0.1 eV, so beside a steep edge they take in its tail.", "The empty d shell of Cs isn't projected on, though those of Ca, Sr and Ba are. So the other atoms' figures take in part of that weight, and can read up to about a fifth higher than they would beside one of those three.", "The rest of the states lies in shells that aren't named, such as most elements' outer s, or in no orbital, as between the atoms. Most metals' empty p shells aren't projected on, so their neighbours' counts and shares take in part of that weight.", "These states are calculated without spin–orbit coupling, which would split Cs 5p."], "values": {"filled_shells": {"Cs 5p": {"electrons_per_atom": 6.0, "centre_eV": -9.88, "lower_mark_eV": -10.4, "upper_mark_eV": -9.4}, "Ni 3d": {"electrons_per_atom": 8.9, "centre_eV": -1.55, "lower_mark_eV": -4.1, "upper_mark_eV": -0.5}, "S 3p": {"electrons_per_atom": 5.0, "centre_eV": -4.32, "lower_mark_eV": -6.1, "upper_mark_eV": -1.3}}, "states_at_the_fermi_level_per_eV_per_atom": 0.29, "mean_states_per_eV_per_atom_in_ranges_from_the_fermi_level": {"−1.5 to 0 eV": 1.43, "−0.3 to 0 eV": 0.72, "0 to 0.3 eV": 0.31, "0 to 1.5 eV": 0.22}, "shares_at_the_fermi_level_percent": {"Ni 3d": 61, "S 3p": 28, "the rest": 11}, "states_at_the_fermi_level_per_eV_per_atom_of_its_element": {"Ni 3d": 0.53, "S 3p": 0.25}}, "structure": {"cell": {"a": 12.991, "b": 3.922, "c": 6.399, "beta": 106.96}, "sites": [["Cs", "4i", 0.0964, 0, 0.3071], ["Ni", "4i", 0.2081, 0, 0.8996], ["S", "4i", 0.3561, 0, 0.188]], "relaxed_in": "r²SCAN+rVV10", "starting_structure": "a calculated one from the Alexandria database"}, "ground_state": {"method": "r²SCAN+rVV10", "program": "our DFT code", "energy_above_hull_meV_per_atom": 46, "magnetic_order": "none"}, "notes_on_the_results": {"notes": ["Within 1.5 eV of the Fermi level the density of states, per eV and atom and averaged over about 0.1 eV, is highest (2.45) at −1.30 eV. It stays above half of that from −1.58 to −0.83 eV, which reaches beyond those 1.5 eV. Within 1.5 eV of the Fermi level it is lowest (0.048) at the upper end of that range."]}, "run_times": {"this_property": ["Our DFT code, r²SCAN+rVV10 single point with density of states (6 atoms, 600 k-points, 3,564-point k-mesh for the density of states): 62 s on 16 vCPUs (Intel Xeon)."]}}